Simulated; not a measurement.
{"formula": "Y8Si3Te4Se", "space_group": "R-3m", "property": "plasma frequency and Fermi velocity", "method": {"name": "r²SCAN+rVV10", "program": "The DFT code and BoltzTraP2 26.3.1", "known_error": "In our tests on 28 metals, its plasma frequencies missed the measured ones by 13% in the median and were mostly too high, most of all in the magnets Fe and FeSn, at 1.7 and 2.6 times the measured."}, "notes": ["BoltzTraP2 interpolated the bands from 146 irreducible k-points. The sums over the Fermi surface are at 300 K, without spin–orbit coupling. The plasma frequency is Drude's, unscreened. All electrons are taken to have one mean free path λ, which isn't calculated. Correlations that make electrons heavier are left out."], "values": {"plasma_frequency_eV": 3.31, "rms_fermi_velocity_1e5_m_per_s": 6.49, "resistivity_times_mean_free_path_1e-16_ohm_m2": 29.9, "lowest_plasma_frequency_eV": 2.94, "highest_plasma_frequency_eV": 3.48, "resistivity_times_mean_free_path_along_best_axis_1e-16_ohm_m2": 27.8, "resistivity_times_mean_free_path_along_worst_axis_1e-16_ohm_m2": 35.3}, "structure": {"cell": {"a": 8.407, "c": 21.151}, "sites": [["Y", "6c", 0, 0, 0.2399], ["Y", "18h", 0.1621, 0.8379, 0.0936], ["Si", "9d", 0.5, 0, 0.5], ["Te", "3a", 0, 0, 0], ["Te", "9e", 0.5, 0, 0], ["Se", "3b", 0, 0, 0.5]], "relaxed_in": "r²SCAN+rVV10", "starting_structure": "a calculated one from the Alexandria database"}, "ground_state": {"method": "r²SCAN+rVV10", "program": "dft", "energy_above_hull_meV_per_atom": 0, "magnetic_order": "none"}, "notes_on_the_results": {"notes": ["The plasma frequency is 3.48 eV in the ab plane and 2.94 along c, with a root mean square of 3.31. On their own k-mesh, these sums have 0.27 states per eV and atom at the Fermi level.", "The resistivity times λ is 27.8 × 10⁻¹⁶ Ω m² in the ab plane and 35.3 along c, with a harmonic mean of 29.9."]}, "run_times": {"this_property": ["r²SCAN+rVV10 single point with band energies, 5 runs (16 atoms, 5×5×5 k-mesh): from 11 s (bands at 32 k-points) to 40 s (bands at 320 k-points) on 16 vCPUs (AMD EPYC), summing to 2.0 min.", "BoltzTraP2, band interpolation and Boltzmann transport, 3 runs (16 atoms, 4 bands): from 2 s (65 irreducible k-points) to 3 s (146 irreducible k-points) on 4 vCPUs (AMD EPYC), summing to 8 s.", "Together these used 33 vCPU-minutes."]}}